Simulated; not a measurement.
{"formula": "ZnGa2Sn", "space_group": "Cmcm", "property": "relaxed structure and formation energy", "method": {"name": "r²SCAN", "program": "dft", "known_error": "On alloys and other crystals with few anions or none in our tests, it missed measured formation enthalpies by 0.05 eV per atom and volumes by 1.5% on average. Its competing phases and elements may have used any of our builds. Put on one zero, their energies agreed within 0.13 meV per atom in nine of ten, but about one magnetic run in fifty ended in another state."}, "notes": ["The values with spin–orbit coupling rest on a further run, with no atom moved. All the others leave it out.", "The hull is built from a list of measured and predicted phases of these elements, in the same method. Most of those were relaxed by a learned potential and then loosely by DFT, which in a few left the potential's cell as it was.", "The states at the Fermi level are averaged over about 0.1 eV.", "The formation energy is relative to hcp Zn, α-Ga and grey Sn.", "Our list of phases has no other structure of this formula, so none was compared.", "r²SCAN puts grey tin, the reference for Sn, about 0.1 eV per atom too far below white tin, the metal (against the real difference in Mehl et al., arXiv:2010.07168). So a metal's formation energy can be about 0.1 eV too high for each Sn atom, as our fit to measured intermetallics also finds, with a wide scatter. That changes its energy above the hull only where elemental Sn is a competing phase."], "values": {"formation_energy_eV_per_atom": 0.155, "energy_above_hull_meV_per_atom": 155, "cohesive_energy_eV_per_atom": 2.45, "band_gap_eV": 0.0, "states_at_fermi_level_per_eV_per_atom": 0.31, "unenhanced_sommerfeld_coefficient_mJ_per_K2_per_mol_of_atoms": 0.73, "density_g_per_cm3": 6.76, "volume_Å3_per_atom": 19.86, "magnetic_order": "none", "formation_energy_with_spin_orbit_eV_per_atom": 0.157, "band_gap_with_spin_orbit_eV": 0.0, "states_at_fermi_level_with_spin_orbit_per_eV_per_atom": 0.31, "dimensions_of_bonding": 3, "is_polar": false, "nearest_neighbours_Å": {"Zn–Ga": 2.58, "Zn–Sn": 2.94}, "neighbours": {"Zn": "6 Ga (2 at 2.58 and 4 at 2.77 Å) and 3 Sn (1 at 2.94 and 2 at 3.32 Å)", "Ga": "3 Zn (1 at 2.58 and 2 at 2.77 Å), 2 Ga at 2.74 and 2.86 Å and 4 Sn (2 at 3.09 and 2 at 3.12 Å)", "Sn": "3 Zn (1 at 2.94 and 2 at 3.32 Å), 8 Ga (4 at 3.09 and 4 at 3.12 Å) and 2 Sn at 3.51 Å"}, "lowest_mixture_of_other_formulas": [{"formula": "Ga", "share_of_atoms": 0.5}, {"formula": "Sn", "share_of_atoms": 0.25}, {"formula": "Zn", "share_of_atoms": 0.25}], "energy_above_that_mixture_meV_per_atom": 155}, "structure": {"cell": {"a": 4.25, "b": 10.983, "c": 6.806}, "sites": [["Zn", "4c", 0, 0.2288, 0.25], ["Ga", "8f", 0, 0.3735, 0.5485], ["Sn", "4c", 0, 0.9609, 0.25]], "relaxed_in": "r²SCAN", "before_relaxation": {"source": "a calculated one from the Alexandria database", "space_group": "Cmcm", "cell": {"a": 4.12, "b": 10.956, "c": 7.247}, "sites": [["Zn", "4c", 0, 0.225, 0.25], ["Ga", "8f", 0, 0.3702, 0.5466], ["Sn", "4c", 0, 0.9487, 0.25]]}}, "notes_on_the_results": {"notes": ["DFT reaches this structure both by itself and after a learned potential has taken the relaxation's first steps. No distortion of lower symmetry was looked for, except any that an order of spins or orbitals brings, so the crystal may be unstable against one.", "No lower state came from starting with parallel or opposed spins."]}, "run_times": {"relaxation_and_ground_state": ["The learned potential PET-MAD, first guess at the structure, which DFT may not use (8 atoms): 18 s on 4 vCPUs (AMD EPYC).", "r²SCAN single point, 9 runs (8 atoms): from 9 s (240 k-points, light settings) to 27 s (240 k-points, spin-polarised, light settings) on 4 vCPUs (AMD EPYC), summing to 2.3 min.", "r²SCAN single point, 4 runs (16 atoms, spin-polarised, light settings): from 9 s (120 k-points) to 16 s (150 k-points) on 16 vCPUs (AMD EPYC), summing to 47 s.", "r²SCAN relaxation, 2 runs (8 atoms): 12 s (240 k-points, 8 steps) and 16 s (600 k-points, 7 steps) on 16 vCPUs (AMD EPYC).", "r²SCAN relaxation, 2 runs (8 atoms): 11 s (120 k-points, 3 steps) and 25 s (96 k-points, 10 steps) on 4 vCPUs (AMD EPYC).", "r²SCAN single point with band energies (8 atoms, 300 k-points, bands at 244 k-points): 11 s on 16 vCPUs (AMD EPYC).", "r²SCAN single point with density of states (8 atoms, 144 k-points, 1,152-point k-mesh for the density of states): 11 s on 16 vCPUs (AMD EPYC).", "r²SCAN+SOC single point with density of states (8 atoms, 144 k-points, 1,152-point k-mesh for the density of states): 24 s on 16 vCPUs (AMD EPYC).", "Together these used 45 vCPU-minutes."]}}